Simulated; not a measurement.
{"formula": "Pd2Pt12B5", "space_group": "C2/m", "property": "relaxed structure and formation energy", "method": {"name": "r²SCAN", "program": "our DFT code", "known_error": "On alloys and other crystals with few anions or none in our tests, it missed measured formation enthalpies by 0.05 eV per atom and volumes by 1.5% on average. Its competing phases and elements may have used any of our builds. Put on one zero, their energies agreed within 0.13 meV per atom in nine of ten, but about one magnetic run in fifty ended in another state."}, "notes": ["A learned potential took the relaxation's first steps, and DFT finished it. No distortion of lower symmetry was looked for, except any that an order of spins or orbitals brings, so the crystal may be unstable against one.", "The values with spin–orbit coupling rest on a further run, with no atom moved. All the others leave it out. In our tests on six compounds, our DFT code and VASP differed by 0.01 eV per atom on average in the coupling's effect on the formation energy.", "The hull is built from a list of measured and predicted phases of these elements, in the same method. Most of those were relaxed by a learned potential and then loosely by DFT, which in a few left the potential's cell as it was.", "In our tests the cohesive energies of 22 transition metals missed by 0.4 eV per atom on average, and a compound carries its elements' errors in proportion.", "The states at the Fermi level are averaged over about 0.1 eV.", "A label such as Pt1 counts that element's sites, in the structure's order.", "The formation energy is relative to fcc Pd (ferromagnetic in r²SCAN, unlike the real metal; the moments lower that metal by about 10 meV per Pd atom), fcc Pt and α-rhombohedral B.", "Our list of phases has no other structure of this formula, so none was compared."], "values": {"formation_energy_eV_per_atom": -0.198, "energy_above_hull_meV_per_atom": 55, "cohesive_energy_eV_per_atom": 5.85, "band_gap_eV": 0.0, "states_at_fermi_level_per_eV_per_atom": 0.51, "unenhanced_sommerfeld_coefficient_mJ_per_K2_per_mol_of_atoms": 1.21, "density_g_per_cm3": 16.6, "volume_Å3_per_atom": 13.73, "magnetic_order": "none", "formation_energy_with_spin_orbit_eV_per_atom": -0.169, "band_gap_with_spin_orbit_eV": 0.0, "states_at_fermi_level_with_spin_orbit_per_eV_per_atom": 0.52, "dimensions_of_bonding": 3, "is_polar": false, "nearest_neighbours_Å": {"Pt–B": 2.04, "Pd–B": 2.24}, "neighbours": {"Pd": "2 B at 2.24 Å (105° apart), 2 Pd at 2.73 and 2.78 Å and 6 Pt (2 at 2.74, 2 at 2.79 and 2 at 2.89 Å)", "Pt1": "1 B at 2.04 Å, 6 Pt (2 at 2.76, 2 at 2.81 and 2 at 2.88 Å) and 2 Pd at 2.79 Å", "Pt2": "2 B at 2.12 and 2.22 Å (95° apart), 8 Pt at 2.76 to 2.94 Å and 2 Pd at 2.89 Å", "Pt3": "3 B (1 at 2.16, 1 at 2.17 and 1 at 2.22 Å) and 7 Pt at 2.72 to 2.94 Å", "Pt4": "3 B (1 at 2.17, 1 at 2.24 and 1 at 2.41 Å), 6 Pt at 2.67 to 2.82 Å and 1 Pd at 2.74 Å", "B1": "6 Pt (2 at 2.04 and 4 at 2.16 Å) [BPt₆ octahedron, angles 80 to 100°]", "B2": "7 Pt at 2.12 to 2.41 Å", "B3": "5 Pt (2 at 2.17, 1 at 2.22 and 2 at 2.24 Å) and 2 Pd at 2.24 Å"}, "lowest_mixture_of_other_formulas": [{"formula": "Pt3B", "space_group": "P222_1", "share_of_atoms": 0.752, "formation_energy_eV_per_atom": -0.238, "structure_is_by_analogy": true}, {"formula": "PdPtB", "space_group": "Pmn2_1", "share_of_atoms": 0.203, "formation_energy_eV_per_atom": -0.314, "structure_is_from": "Alexandria"}, {"formula": "Pd5B", "space_group": "P2_1/c", "share_of_atoms": 0.045, "formation_energy_eV_per_atom": -0.226, "structure_is_from": "the Materials Project"}], "energy_above_that_mixture_meV_per_atom": 55}, "structure": {"cell": {"a": 11.275, "b": 5.508, "c": 8.45, "beta": 96.21}, "sites": [["Pd", "4g", 0, 0.2525, 0], ["Pt", "4i", 0.0635, 0, 0.7357], ["Pt", "4i", 0.4341, 0, 0.2789], ["Pt", "8j", 0.1334, 0.2532, 0.4357], ["Pt", "8j", 0.2271, 0.2489, 0.152], ["B", "2c", 0, 0, 0.5], ["B", "4i", 0.2724, 0, 0.3854], ["B", "4i", 0.3463, 0, 0.0307]], "relaxed_in": "r²SCAN", "before_relaxation": {"source": "a calculated one from the Alexandria database", "space_group": "C2/m", "cell": {"a": 11.292, "b": 5.578, "c": 8.513, "beta": 95.6}, "sites": [["Pd", "4g", 0, 0.2527, 0], ["Pt", "4i", 0.0628, 0, 0.7359], ["Pt", "4i", 0.4359, 0, 0.2782], ["Pt", "8j", 0.1333, 0.2535, 0.4383], ["Pt", "8j", 0.2276, 0.2494, 0.1528], ["B", "2c", 0, 0, 0.5], ["B", "4i", 0.2716, 0, 0.3829], ["B", "4i", 0.3456, 0, 0.0307]]}}, "notes_on_the_results": {"notes": ["No lower state came from starting with parallel spins."]}, "run_times": {"relaxation_and_ground_state": ["The learned potential PET-MAD, first guess at the structure, which DFT may not use (19 atoms): 9 s on 4 vCPUs (AMD EPYC).", "Our DFT code, r²SCAN single point (19 atoms, 36 k-points, spin-polarised): 44 s on 4 vCPUs (Intel Xeon).", "Our DFT code, r²SCAN single point, 4 runs (19 atoms): from 16 s (160 k-points, light settings) to 39 s (160 k-points, spin-polarised, light settings) on 16 vCPUs (Intel Xeon), summing to 1.9 min.", "Our DFT code, r²SCAN relaxation (19 atoms, 180 k-points, 6 steps): 42 s on 16 vCPUs (Intel Xeon).", "Our DFT code, r²SCAN single point with band energies (19 atoms, 200 k-points, bands at 239 k-points): 42 s on 16 vCPUs (Intel Xeon).", "Our DFT code, r²SCAN single point with density of states (19 atoms, 72 k-points, 576-point k-mesh for the density of states): 27 s on 16 vCPUs (Intel Xeon).", "Our DFT code, r²SCAN+SOC single point with density of states (19 atoms, 72 k-points, 576-point k-mesh for the density of states): 87 s on 16 vCPUs (Intel Xeon).", "Together these used 86 vCPU-minutes."]}}